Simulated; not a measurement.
{"step": "cyclo[CH(SiCl)CHCHCHCH]* → cyclo[CH(Si)CHCHCHCH]* + Cl*", "face": "NiSi(111)", "about": "Part of a network of reactions for the thermal atomic layer deposition of NiSi on itself. The slab was cut from the crystal at rev-vdW-DF2's lattice (a = 5.156, b = 3.364, c = 5.600 Å), and is 8.2 Å thick, with its lowest 57% of atoms held and Ni and Si outermost. In rev-vdW-DF2 it had the lowest surface energy, by only 1 to 3%, of 39 endings of 9 low-index faces that aren't polar, each in its smallest cell, at chemical potentials midway between those of the film's equilibria with its two neighbouring solids. In rev-vdW-DF2's tests of this slab with Cl, CO and an adatom, a finer k-mesh than the energies' moved an energy of adsorption by up to 0.01 eV (0.8%), a wider cell (where the site was the same) by 0.009 eV (0.7%), and more held layers by 0.03 eV (2.3%), where the percentages are of those energies' mean size.", "method": "Plane-wave PAW DFT in our DFT code. rev-vdW-DF2 made the structures and vibrations, from starts that learned potentials proposed, and r²SCAN+rVV10, optB88-vdW and RPBE are single points on those structures. optB88-vdW is close kin to rev-vdW-DF2, so their agreement shows little, and RPBE has no dispersion, so it binds large fragments too weakly. A star marks what is adsorbed. Each fragment is alone in its cell on a clean face, where a film that grows is crowded and rough. Energies are electronic, with no zero-point energy unless they say so. The slab is Ni42Si48, with its lowest 51 atoms held, in a cell of 1.16 nm² by 25 Å, with a dipole correction. Its k-mesh is 2×2 shifted for structures and 3×3 shifted for energies, which are extrapolated from a Gaussian smearing of 0.2 eV. Each energy had a search for lower electronic states. rev-vdW-DF2's also tested for a magnet, and the other methods have spin only where it found one. Wavenumbers are with the slab held still, so by the reduced mass the stretch of a bond to one of its atoms is too low, by up to about half where that atom is much the lighter. Reactants and products are each at their lowest found, and apart, from runs that aren't among those timed here. Atoms count as bonded within 1.22 times the sum of their covalent radii plus 0.1 Å, and hollows of different stacking aren't told apart.", "search": "The learned potential PET-MAD began 18 scans and 40 guesses with the bonds half made, and refined the lowest, which it also tried at 24 other places. Another learned potential climbed from 32 copies of the lowest tops. DFT tried 4 of the lowest paths, and a lower one may exist. Moves between sites and conformers are taken to be faster than the step. One calculator jumped between all these structures, which is the likely cause of any warning on its trajectory's energy.", "known_errors": ["Against 15 barriers of small molecules on Ru, Rh, Ir and NiAl, derived from measurements (three are those of functionals that match molecular beams, one of them RPBE), the mean absolute error was 0.41 eV (46% of the mean size) in rev-vdW-DF2, 0.50 (55%) in r²SCAN+rVV10, 0.35 (39%) in optB88-vdW and 0.16 (18%) in RPBE. On average rev-vdW-DF2 put the 7 from the gas 0.56 eV (77%) too low, the 5 splittings on the surface 0.29 eV (31%) too low and the 3 recombinations 0.28 eV (22%) too high. In rev-vdW-DF2, 29 differences between them of over 0.2 eV (0.87 on average) were 58% off, and 86% had the right sign. So rev-vdW-DF2 missed our pass mark (0.2 eV and 25%, with differences under 50% off and 85% right in sign). RPBE met it. Trends between faces are barely tested. No measured case had a halogen, a precursor or a large ligand, or was on Mo or a silicide.", "A random 162 steps were searched again on PET-MAD alone, about three times as hard and from another seed. In rev-vdW-DF2 its top was over 0.1 eV lower (about 14% of a typical barrier) in 24, and that much higher in 11. Only 10 of the lower ones were converged saddles that lead to the products, and those were at most 0.5 eV lower.", "As a test of the program alone, VASP made r²SCAN+rVV10 single points on the same structures for 1099 steps of smaller fragments without spin. Its barriers differed from our DFT code's by a mean 0.004 eV (0.6% of their mean size), and by at most 0.03."], "outcome": "The top is a saddle that was converged on DFT's forces, with a negative curvature along its mode. DFT relaxations from its two sides gave the structures before and after it. Those could stop at 0.05 eV/Å, so either may be a shelf and no true minimum.", "top_above_the_reactants_eV": {"rev-vdW-DF2": 0.41, "r²SCAN+rVV10": 0.44, "optB88-vdW": 0.37, "RPBE": 0.44, "range": "0.07 eV, 17% of their mean size (0.07 eV without RPBE)"}, "reaction_energy_eV": {"rev-vdW-DF2": -0.59, "r²SCAN+rVV10": -0.73, "optB88-vdW": -0.63, "RPBE": -0.68, "range": "0.14 eV, 21% of their mean size (0.14 eV without RPBE)", "signs": "agree"}, "rates": {"about": "By transition-state theory, at kT/h over the highest in free energy of the top and the two sides, with no tunnelling, diffusion or count of equivalent paths. Where two fragments meet, a constant is per site, and is to be multiplied by both coverages. The adsorbate's atoms vibrate harmonically on a rigid slab, with imaginary modes and those under 50 cm⁻¹ raised to that, which understates the entropy of what is loosely bound.", "°C": [200, 300, 400], "forward": {"rev-vdW-DF2_zero_point_change_to_the_top_eV": 0.01, "rev-vdW-DF2_prefactor_over_the_top_at_300_°C_per_s": "7.8e+12", "log10_rate_constant_per_s": {"rev-vdW-DF2": [8.4, 9.3, 9.8], "r²SCAN+rVV10": [8.1, 9.0, 9.6], "optB88-vdW": [8.8, 9.5, 10.1], "RPBE": [8.1, 9.0, 9.6], "range": [0.7, 0.5, 0.5], "range_without_RPBE": [0.7, 0.5, 0.5]}}, "backward": {"rev-vdW-DF2_zero_point_change_to_the_top_eV": 0.0, "rev-vdW-DF2_prefactor_over_the_top_at_300_°C_per_s": "2.2e+12", "log10_rate_constant_per_s": {"rev-vdW-DF2": [1.8, 3.6, 4.9], "r²SCAN+rVV10": [-0.1, 2.1, 3.6], "optB88-vdW": [1.7, 3.5, 4.8], "RPBE": [0.5, 2.5, 4.0], "range": [1.9, 1.5, 1.3], "range_without_RPBE": [1.9, 1.5, 1.3]}}}, "in_rev-vdW-DF2": {"apart": {"cyclo[CH(SiCl)CHCHCHCH]*": "Si to 1 Ni and 2 Si; C to 1 Si (×3); C to 1 Ni", "Cl*": "Cl to 1 Si", "cyclo[CH(Si)CHCHCHCH]*": "Si to 2 Ni and 3 Si; C to 1 Si (×2)"}, "along_the_path": {"before": {"eV_against_the_top_on_the_structures_mesh": -0.13, "parting_Cl1–Si2_Å": 2.12, "bonded": "Si to 2 Ni and 2 Si; C to 1 Si (×2)"}, "top": {"eV_against_the_top_on_the_structures_mesh": 0.0, "parting_Cl1–Si2_Å": 2.32, "bonded": "Cl to 1 Si; Si to 2 Ni and 3 Si; C to 1 Si (×2)"}, "after": {"eV_against_the_top_on_the_structures_mesh": -0.17, "parting_Cl1–Si2_Å": 3.29, "bonded": "Cl to 1 Si; Si to 2 Ni and 2 Si; C to 1 Si (×2)"}}, "at_the_top": {"bonds_to_the_slab_Å": {"Cl1–Si(s)": [2.49], "Si2–Ni(s)": [2.19, 2.37], "Si2–Si(s)": [2.58, 2.76, 2.92], "C9–Si(s)": [1.95], "C11–Si(s)": [1.97]}, "own_bonds_Å": {"Cl1–Si2": 2.32, "Si2–C3": 1.93, "C3–C5": 1.5, "C5–C7": 1.35, "C7–C9": 1.49, "C3–C11": 1.56, "C9–C11": 1.55}, "bader_charge_e": -1.04, "bader_charges_e": {"Cl1": -0.68, "Si2": 1.29, "C3": -0.58, "C5": -0.04, "C7": -0.05, "C9": -0.58, "C11": -0.56}, "work_function_eV": {"clean": 4.92, "with_it": 4.37}, "d_band_centre_of_the_bonded_atoms_when_clean_eV": -1.96, "largest_move_of_a_slab_atom_Å": 0.44, "wavenumbers_cm-1": "26i 89 133 147 153 206 252 273 312 326 378 474 596 660 724 745 776 860 906 928 982 999 1017 1030 1069 1098 1140 1209 1212 1319 1567 2875 2942 2957 3076 3114", "structure_Å": "Cl1 0.00 0.00 2.16; Si2 1.73 1.21 1.21; C3 3.15 0.86 2.47; H4 3.07 1.54 3.33; C5 3.13 -0.59 2.83; H6 2.34 -1.04 3.43; C7 4.17 -1.27 2.30; H8 4.35 -2.34 2.42; C9 5.12 -0.37 1.58; H10 6.09 -0.35 2.11; C11 4.44 1.04 1.63; H12 5.11 1.80 2.07; Si(s) 0.34 -1.00 -0.09; Ni(s) 2.09 0.29 -0.75; Si(s) 4.06 1.57 -0.23; Si(s) 0.01 2.51 -0.19; Ni(s) 2.29 3.01 -0.22; Si(s) 5.70 -0.89 -0.20"}}, "run_times": ["a search for a fragment's poses with the learned potential PET-MAD (102 atoms): 874 s on 16 vCPUs (AMD EPYC).", "a search for a step's saddles with the learned potential PET-MAD (102 atoms): 706 s on 16 vCPUs (AMD EPYC).", "rev-vdW-DF2 search for a saddle and its ends in our DFT code, with the learned potential PET-MAD choosing the steps, 2 runs (102 atoms): 428 to 903 s each on 16 vCPUs (AMD EPYC).", "rev-vdW-DF2 relaxation of a slab in our DFT code (90 atoms): 40 s on 16 vCPUs (AMD EPYC).", "rev-vdW-DF2 single point on a slab in our DFT code, with a search for lower electronic states, 3 runs (90 to 102 atoms): 27 to 369 s each on 16 vCPUs (AMD EPYC).", "r²SCAN+rVV10 single point on a slab in our DFT code, with a search for lower electronic states, 2 runs (90 to 102 atoms): 126 to 216 s each on 16 vCPUs (AMD EPYC).", "optB88-vdW single point on a slab in our DFT code, with a search for lower electronic states, 2 runs (90 to 102 atoms): 44 to 98 s each on 16 vCPUs (AMD EPYC).", "RPBE single point on a slab in our DFT code, with a search for lower electronic states, 2 runs (90 to 102 atoms): 29 to 56 s each on 16 vCPUs (AMD EPYC).", "searches for saddles and their ends with a learned potential, and not DFT (102 atoms): 23 s on one shared H100.", "rev-vdW-DF2 force constants of an adsorbate by finite differences in our DFT code, 2 runs (102 atoms): 710 to 841 s each on 16 vCPUs (AMD EPYC)."]}